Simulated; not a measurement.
{"formula": "Zr2V2GeSi", "space_group": "P4mm", "property": "orbital make-up of the electronic states", "method": {"name": "r²SCAN, with Löwdin's projections of the states", "program": "our DFT code", "known_error": "In our tests on 61 crystals, our DFT code and VASP agreed within 0.05 eV on a centre and 1 point on a share nine times in ten, but another choice of orbitals often changes a share by 10 to 60% of itself, and typically moves a centre by 0.1 eV, or by 0.3 for an early metal's d and 0.7 for a metal's p."}, "notes": ["Our DFT code projects the states on free atoms' orbitals, made orthogonal by Löwdin's method, and our own script averages over energy, so counts and shares are approximate.", "A shell's centre is the mean energy of the middle 80% of its filled states, over all its element's atoms, and its marks are the means around their 10% and 90% points. Its count includes its share of the bonds, so a formally empty shell has one too.", "Energies are from the Fermi level, and states are counted down to −17 eV. A shell may have gaps between its marks, so its centre is a mean and needn't be a level. Weight in a distant band can pull a mark far out, and the centre too.", "Densities of states are of both spins, and are converged to about 5%, except beside narrow peaks and in dips. Those at the Fermi level are averaged over about 0.1 eV, so beside a steep edge they take in its tail.", "The rest of the states lies in shells that aren't named, such as most elements' outer s, or in no orbital, as between the atoms. Most metals' empty p shells aren't projected on, so their neighbours' counts and shares take in part of that weight."], "caution": "The crystal's structure or ground state is in some doubt; see the notes after the results.", "structure": {"cell": {"a": 3.702, "c": 7.288}, "sites": [["Zr", "1a", 0, 0, 0], ["Zr", "1b", 0.5, 0.5, 0.2794], ["V", "2c", 0.5, 0, 0.6468], ["Ge", "1a", 0, 0, 0.3957], ["Si", "1b", 0.5, 0.5, 0.889]], "relaxed_in": "r²SCAN", "starting_structure": "a calculated one from the Open Quantum Materials Database"}, "values": {"filled_shells": {"Zr 4d": {"electrons_per_atom": 3.1, "centre_eV": -1.89, "lower_mark_eV": -5.6, "upper_mark_eV": -0.5}, "V 3d": {"electrons_per_atom": 4.0, "centre_eV": -1.58, "lower_mark_eV": -3.7, "upper_mark_eV": -0.5}, "Ge 4s": {"electrons_per_atom": 1.3, "centre_eV": -9.16, "lower_mark_eV": -10.0, "upper_mark_eV": -7.0}, "Ge 4p": {"electrons_per_atom": 3.2, "centre_eV": -3.01, "lower_mark_eV": -4.6, "upper_mark_eV": -1.3}, "Si 3p": {"electrons_per_atom": 3.1, "centre_eV": -2.97, "lower_mark_eV": -4.6, "upper_mark_eV": -1.3}}, "states_at_the_fermi_level_per_eV_per_atom": 0.43, "mean_states_per_eV_per_atom_in_ranges_from_the_fermi_level": {"−1.5 to 0 eV": 1.06, "−0.3 to 0 eV": 0.46, "0 to 0.3 eV": 0.41, "0 to 1.5 eV": 0.64}, "shares_at_the_fermi_level_percent": {"V 3d": 55, "Zr 4d": 36, "Ge 4p": 2, "Si 3p": 2, "the rest": 4}, "states_at_the_fermi_level_per_eV_per_atom_of_its_element": {"Zr 4d": 0.46, "V 3d": 0.71, "Ge 4s": 0.003, "Ge 4p": 0.056, "Si 3p": 0.048}}, "ground_state": {"method": "r²SCAN", "program": "our DFT code", "energy_above_hull_meV_per_atom": 0, "magnetic_order": "antiferromagnetic", "kind_of_order_is_decided_in_this_method": false}, "notes_on_the_results": {"notes": ["Within 1.5 eV of the Fermi level the density of states, per eV and atom and averaged over about 0.1 eV, is highest (1.98) at −1.35 eV. It stays above half of that from −1.53 to −0.58 eV, which reaches beyond those 1.5 eV. Within 1.5 eV of the Fermi level it is lowest (0.41) at +0.10 eV.", "The remaining notes are on the crystal's structure and ground state.", "The magnetic order is undecided, since the lowest states are too close to rank with confidence. Only some starts reach its moments, and DFT often gives such a metal moments that the real one lacks, so this one's may not be real."]}, "run_times": {"this_property": ["Our DFT code, r²SCAN single point with density of states (12 atoms, 300 k-points, 1,620-point k-mesh for the density of states, spin-polarised): 66 s on 16 vCPUs (AMD EPYC)."]}}